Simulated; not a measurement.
{"formula": "Fe13Co3", "space_group": "Amm2", "property": "electric field gradients and quadrupole couplings", "method": {"name": "r²SCAN", "program": "dft", "known_error": "In our tests on 74 crystals, none a known magnet or with a U, 83 quadrupole couplings lay typically 10% from the measured ones, but small ones can be far off, and in four salts with nearly degenerate d orbitals Fe's Mössbauer splittings were mostly 1.6 to 3 times too large."}, "notes": ["The gradients are for atoms at rest. Vzz is the tensor's principal value of largest size. A coupling is the size of eQVzz/h, for the isotope's tabulated quadrupole moment Q (Stone, IAEA, INDC(NDS)-0833, 2021). A site's number counts its element's sites in the structure's order.", "The gradients are those of the magnetic state, whose order, uneven filling of the orbitals or slight distortion can give a site a gradient or an asymmetry that the structure's symmetry forbids. Where it makes a site's atoms differ, the largest is given. An NQR line leaves out the hyperfine field of that order, which would split it.", "The remaining notes are on the crystal's structure and ground state.", "r²SCAN puts the magnetic metals Cr, Fe and Co too low in energy beside many of their compounds, so one that has been made can seem unstable, most of all where that element is among its competing phases.", "r²SCAN can give a metal moments that are too large, or that the real one lacks, and can choose the wrong order."], "caution": "Some of these results are doubtful; see the notes after them.", "values": {"sites": {"Fe1": {"Vzz_1e21_V_per_m2": -1.72, "asymmetry": 0.09}, "Fe2": {"Vzz_1e21_V_per_m2": 0.72, "asymmetry": 0.78}, "Fe3": {"Vzz_1e21_V_per_m2": -0.97, "asymmetry": 0.46}, "Fe4": {"Vzz_1e21_V_per_m2": 0.66, "asymmetry": 0.34}, "Fe5": {"Vzz_1e21_V_per_m2": 1.12, "asymmetry": 0.45}, "Fe6": {"Vzz_1e21_V_per_m2": 1.54, "asymmetry": 0.31}, "Fe7": {"Vzz_1e21_V_per_m2": 1.15, "asymmetry": 0.82}, "Co1": {"Vzz_1e21_V_per_m2": 1.18, "asymmetry": 0.75, "Vzz_axis": "along c", "isotope": "59Co", "quadrupole_coupling_size_MHz": 12.0, "highest_NQR_line_MHz": 2.41}, "Co2": {"Vzz_1e21_V_per_m2": 1.4, "asymmetry": 0.44, "Vzz_axis": "at 59° to its shortest bond (to Fe)", "isotope": "59Co", "quadrupole_coupling_size_MHz": 14.2, "highest_NQR_line_MHz": 2.98}}}, "structure": {"cell": {"a": 5.68, "b": 8.063, "c": 8.054}, "sites": [["Fe", "2a", 0, 0, 0], ["Fe", "2a", 0, 0, 0.4927], ["Fe", "2b", 0.5, 0, 0.4933], ["Fe", "4c", 0.2517, 0, 0.7469], ["Fe", "4d", 0, 0.2475, 0.2462], ["Fe", "4e", 0.5, 0.2458, 0.2454], ["Fe", "8f", 0.2518, 0.248, 0.9955], ["Co", "2b", 0.5, 0, 0.9959], ["Co", "4c", 0.2508, 0, 0.245]], "relaxed_in": "r²SCAN", "starting_structure": "a calculated one from the Alexandria database"}, "ground_state": {"method": "r²SCAN", "program": "dft", "energy_above_hull_meV_per_atom": 13, "magnetic_order": "ferromagnetic"}, "notes_on_the_results": {"notes": ["By Löwdin's projections, Co1's d orbitals hold 7.74 electrons, and dxy + dx²−y² − (dxz + dyz)/2 − dz² is +0.04, with z along the axis of Vzz; Co2's d orbitals hold 7.77 electrons, and dxy + dx²−y² − (dxz + dyz)/2 − dz² is +0.03, with z along the axis of Vzz. These counts move charge from anions to cations, so they compare only between sites with like neighbours, and to about 0.03 electron. A positive imbalance makes Vzz more positive, but uneven p orbitals, which aren't counted, often outweigh it.", "At Fe1, Fe2, Fe3, Fe4, Fe5, Fe6 and Fe7, a coarser mesh of k-points may change the gradient by up to a quarter, or by 0.04 × 10²¹ V/m² where it is small.", "Where the asymmetry is near 1, Vzz's sign and axis say little.", "The remaining notes are on the crystal's structure and ground state.", "Another structure of this formula, one from the Materials Project in space group P4/mmm, lies 6 meV per atom below the crystal."]}, "run_times": {"this_property": ["r²SCAN single point with electric field gradients, 2 runs (16 atoms, spin-polarised): 1.9 min (432 k-points) and 4.0 min (1,008 k-points) on 16 vCPUs (AMD EPYC).", "r²SCAN single point (16 atoms, 432 k-points, spin-polarised): 2.3 min on 16 vCPUs (AMD EPYC).", "Together these used 2.2 vCPU-hours."]}}